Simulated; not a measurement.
{"formula": "Pd5Au4Al4", "space_group": "I4/m", "property": "Mössbauer parameters", "of": {"nucleus": "197Au"}, "method": {"name": "r²SCAN", "program": "dft", "known_error": "Those of linear gold(I) were 11 to 38% too small, and those of square-planar gold(III) up to 1.9 mm/s off, most of all where the measured one is near zero."}, "notes": ["Spin–orbit coupling is left out, which can move the gradients at and beside Au. In our tests it moved some heavy elements' by next to nothing, and Bi's in Bi₂Se₃ by over half."], "structure": {"cell": {"a": 9.791, "c": 4.144}, "sites": [["Pd", "2a", 0, 0, 0], ["Pd", "8h", 0.316, 0.4071, 0], ["Au", "8h", 0.106, 0.6163, 0], ["Al", "8h", 0.1164, 0.2295, 0]], "relaxed_in": "r²SCAN", "starting_structure": "a calculated one from the Alexandria database"}, "values": {"sites": {"Au": {"isomer_shift_mm_per_s": null, "quadrupole_splitting_mm_per_s": 0.47, "Vzz_1e21_V_per_m2": 4.16, "asymmetry": 0.58, "Vzz_axis": "at right angles to c"}}}, "ground_state": {"method": "r²SCAN", "program": "dft", "energy_above_hull_meV_per_atom": 48, "magnetic_order": "none"}, "notes_on_the_results": {"notes": ["The parameters are for atoms at rest. Velocities are for the γ ray of 77.3 keV. The splitting has the sign of eQVzz, for the ground level's tabulated quadrupole moment Q of +547 mb (Stone, IAEA, INDC(NDS)-0833, 2021).", "At Au the isomer shift comes out as +1.47 mm/s.", "At Au, a coarser mesh of k-points changes the quadrupole splitting by 0.05 mm/s.", "By Löwdin's projections in the DFT code, Au's d orbitals hold 9.64 electrons, and dxy + dx²−y² − (dxz + dyz)/2 − dz² is −0.01, with z along the axis of Vzz. These counts move charge from anions to cations, so they compare only between sites with like neighbours, and to about 0.03 electron. A positive imbalance makes Vzz more positive, but uneven p orbitals, which aren't counted, often outweigh it.", "The isomer shift is against a source in Pt, from the density at the nucleus by a straight line that is fitted to the measured shifts of 12 sites. It misses those by nearly a fifth of their range, so the shift isn't given as a value."]}, "run_times": {"this_property": ["r²SCAN single point with electric field gradients (13 atoms, 1,029 k-points): 1.9 min on 4 vCPUs (Intel Xeon).", "r²SCAN single point with electric field gradients on a coarser k-mesh as a check (13 atoms, 648 k-points): 32 s on 4 vCPUs (Intel Xeon).", "r²SCAN single point (13 atoms, 648 k-points): 18 s on 16 vCPUs (AMD EPYC).", "Together these used 15 vCPU-minutes."]}}